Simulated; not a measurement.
{"material": "β-Al₀.₂₅In₀.₂₅Ga₁.₅O₃/β-AlIn₀.₅Ga₀.₅O₃ on β-Ga₂O₃(−201)", "family": "junctions of β-Ga₂O₃'s alloys", "design": {"substrate": "beta-Ga2O3", "face": "-201", "first": "beta-Al0.25In0.25Ga1.5O3", "second": "beta-AlIn0.5Ga0.5O3"}, "junction": "β-Al₀.₂₅In₀.₂₅Ga₁.₅O₃/β-AlIn₀.₅Ga₀.₅O₃ on β-Ga₂O₃(−201)", "structure": "β-gallia", "substrate": "β-Ga₂O₃", "face": "(−201)", "method": {"program": "dft", "version": "0.2.0 for most permittivities and relaxations of superlattices", "settings": "PAW at 520 eV. Each layer is relaxed in r²SCAN as a strained bulk crystal. Its band edges are those of a dielectric-dependent hybrid, which is PBE0 with its share of exact exchange set once to the inverse of the layer's electronic permittivity in r²SCAN. r²SCAN adds the shifts from a finer k-mesh and from spin–orbit coupling. The potentials at the atoms of an r²SCAN superlattice line up the two layers, whose middles are held while the interfaces relax, and the barriers are the mean of its two interfaces'."}, "check_against_measurements": {"summary": "The barrier for electrons was compared with 10 measured junctions of β-(Al,Ga)₂O₃ on β-Ga₂O₃ (Bhuiyan et al., 2020, 2021 and 2023; Wakabayashi et al., 2018), each a valence offset from photoemission plus measured gaps, with up to 52% Al, which was rounded to eighths. Its mean error was 0.07 eV in a value and 0.12 eV in a change between two junctions, but nine of the ten come from one laboratory and are uncertain by 0.15 to 0.2 eV, and four are on (100), which isn't offered here since its calculated value depends by up to 0.2 eV on where the alloy's cell is cut. The barrier for holes, on which the type of alignment rests, failed its check, and the face's effect, alloys with In or more Al, other substrates and the gaps are unchecked.", "properties": {"barrier for electrons": {"bar": "met", "least_change_taken_as_resolved": "0.2 eV"}}, "failed": {"barrier for holes": "an error in a change of 0.133 eV, against a bar of 0.06 and 0.125 for predicting no change"}}, "warnings": "An alloy is one small ordered cell, the interfaces are undoped, and the atoms don't vibrate. Whether a layer could be grown, or would relax its strain, separate or take another structure, is untested.", "definitions": "The barrier for electrons is the second layer's conduction edge less the first's, and that for holes is the first's valence edge less the second's. Of the four methods, the last is the result, and the only one that the check against measurements speaks of. The substrate only sets the lattice in the plane. Strain is positive under tension, against a lattice that in an alloy is interpolated linearly between calculated ones.", "barriers_from_the_first_layer_into_the_second_eV": {"r²SCAN": {"electrons": 0.189, "holes": -0.267}, "HSE06": {"electrons": 0.126, "holes": -0.251}, "dielectric-dependent hybrid": {"electrons": 0.187, "holes": -0.111}, "that hybrid with spin–orbit coupling": {"electrons": 0.187, "holes": -0.111}}, "calculated_alignment": "staggered (type II)", "layers": [{"material": "β-Al₀.₂₅In₀.₂₅Ga₁.₅O₃", "is_an_ordered_model_of_an_alloy": true, "strains_along_the_cell_vectors_in_the_plane_percent": [-1.28, -1.01], "principal_strains_in_the_plane_percent": [-1.28, -1.01], "strain_along_the_growth_percent": 1.0, "mean_bonds_A": {"In–O": 2.131, "Al–O": 1.944, "Ga–O": 2.0, "Ga–O in tetrahedra": 1.842}, "electronic_permittivity_r2scan": 3.69, "share_of_exact_exchange": 0.271, "orbitals_of_the_edges_r2scan": {"valence": {"O 2p": 0.982, "Ga 4p": 0.007, "Ga 3d": 0.006}, "conduction": {"O 2s": 0.305, "O 2p": 0.037, "In 5s": 0.121, "Al 3s": 0.037, "Ga 4s": 0.483, "Ga 4p": 0.015}}, "gap_eV": {"r²SCAN": 2.991, "HSE06": 4.112, "dielectric-dependent hybrid": 5.05, "that hybrid with spin–orbit coupling": 5.051}, "structure_before_relaxing_A": {"symbols": ["O", "O", "O", "O", "O", "O", "O", "O", "O", "O", "O", "O", "In", "Al", "Ga", "Ga", "Ga", "Ga", "Ga", "Ga"], "cell": [[14.736743, 0.0, 0.0], [0.0, 3.039, 0.0], [3.472032, 0.0, 4.743483]], "positions": [[3.302887, 0.0, 1.029336], [10.671259, 1.5195, 1.029336], [13.069028, 0.0, 1.043566], [5.700656, 1.5195, 1.043566], [8.229513, 0.0, 1.257023], [15.597885, 1.5195, 1.257023], [9.979262, 0.0, 3.48646], [2.61089, 1.5195, 3.48646], [5.139747, 0.0, 3.699917], [12.508119, 1.5195, 3.699917], [14.905888, 0.0, 3.714148], [7.537516, 1.5195, 3.714148], [5.031325, 0.0, 0.028461], [12.399697, 1.5195, 0.028461], [13.17745, 0.0, 4.715023], [5.809078, 1.5195, 4.715023], [14.747169, 0.0, 1.826241], [7.378797, 1.5195, 1.826241], [3.461606, 0.0, 2.917242], [10.829978, 1.5195, 2.917242]]}, "structure_after_relaxing_A": {"symbols": ["O", "O", "O", "O", "O", "O", "O", "O", "O", "O", "O", "O", "In", "Al", "Ga", "Ga", "Ga", "Ga", "Ga", "Ga"], "cell": [[14.736743, 0.0, 0.0], [0.0, 3.039, 0.0], [3.438951, 0.0, 4.758218]], "positions": [[3.142966, 0.0, 1.082797], [10.761556, 1.5195, 0.967357], [13.022119, 0.0, 0.982938], [5.770887, 1.5195, 1.218774], [8.31709, 0.0, 1.245027], [15.487959, 1.5195, 1.294077], [10.131412, 0.0, 3.400973], [2.50077, 1.5195, 3.550565], [4.975106, 0.0, 3.77176], [12.589579, 1.5195, 3.683745], [14.933724, 0.0, 3.734277], [7.403017, 1.5195, 3.688176], [5.056869, 0.0, 0.00844], [12.40517, 1.5195, -0.012486], [13.216237, 0.0, 4.727963], [5.628501, 1.5195, 4.768727], [14.64054, 0.0, 1.871549], [7.462175, 1.5195, 1.839308], [3.332753, 0.0, 2.942652], [10.978513, 1.5195, 2.815558]]}}, {"material": "β-AlIn₀.₅Ga₀.₅O₃", "is_an_ordered_model_of_an_alloy": true, "strains_along_the_cell_vectors_in_the_plane_percent": [-1.62, -0.95], "principal_strains_in_the_plane_percent": [-1.62, -0.95], "strain_along_the_growth_percent": 1.44, "mean_bonds_A": {"In–O": 2.127, "Al–O": 1.968, "Al–O in tetrahedra": 1.788, "Ga–O in tetrahedra": 1.829}, "electronic_permittivity_r2scan": 3.44, "share_of_exact_exchange": 0.291, "orbitals_of_the_edges_r2scan": {"valence": {"O 2p": 0.97, "Al 3p": 0.018}, "conduction": {"O 2s": 0.264, "O 2p": 0.135, "In 5s": 0.232, "In 5p": 0.024, "Al 3s": 0.102, "Al 3p": 0.01, "Ga 4s": 0.229}}, "gap_eV": {"r²SCAN": 2.914, "HSE06": 3.988, "dielectric-dependent hybrid": 5.126, "that hybrid with spin–orbit coupling": 5.128}, "structure_before_relaxing_A": {"symbols": ["O", "O", "O", "O", "O", "O", "O", "O", "O", "O", "O", "O", "In", "Al", "In", "Al", "Al", "Ga", "Al", "Ga"], "cell": [[14.736743, 0.0, 0.0], [0.0, 3.039, 0.0], [3.468076, 0.0, 4.728892]], "positions": [[3.302029, 0.0, 1.02617], [10.670401, 1.5195, 1.02617], [13.068157, 0.0, 1.040356], [5.699786, 1.5195, 1.040356], [8.228465, 0.0, 1.253156], [15.596837, 1.5195, 1.253156], [9.976354, 0.0, 3.475736], [2.607983, 1.5195, 3.475736], [5.136662, 0.0, 3.688536], [12.505033, 1.5195, 3.688536], [14.90279, 0.0, 3.702723], [7.534418, 1.5195, 3.702723], [5.031301, 0.0, 0.028373], [12.399673, 1.5195, 0.028373], [13.173518, 0.0, 4.700519], [5.805146, 1.5195, 4.700519], [14.745646, 0.0, 1.820624], [7.377274, 1.5195, 1.820624], [3.459173, 0.0, 2.908269], [10.827545, 1.5195, 2.908269]]}, "structure_after_relaxing_A": {"symbols": ["O", "O", "O", "O", "O", "O", "O", "O", "O", "O", "O", "O", "In", "Al", "In", "Al", "Al", "Ga", "Al", "Ga"], "cell": [[14.736743, 0.0, 0.0], [0.0, 3.039, 0.0], [3.424913, 0.0, 4.759716]], "positions": [[3.081755, -0.0, 1.149091], [10.918214, 1.5195, 0.984015], [13.233516, 0.0, 0.891192], [5.628904, 1.5195, 1.2705], [8.149829, -0.0, 1.345905], [15.51059, 1.5195, 1.293833], [10.011827, 0.0, 3.413811], [2.651066, 1.5195, 3.465883], [4.928141, -0.0, 3.868524], [12.532752, 1.5195, 3.489216], [15.079901, 0.0, 3.610625], [7.243443, 1.5195, 3.775701], [4.948573, -0.0, 0.042468], [12.594672, 1.5195, -0.066787], [13.213083, 0.0, 4.717248], [5.566984, 1.5195, 4.826503], [14.769479, 0.0, 1.810564], [7.293885, 1.5195, 1.936476], [3.392178, -0.0, 2.949153], [10.867772, 1.5195, 2.823241]]}}], "superlattice": {"thicknesses_A": {"β-Al₀.₂₅In₀.₂₅Ga₁.₅O₃": 14.3, "β-AlIn₀.₅Ga₀.₅O₃": 14.3}, "atoms_held": [1, 4, 7, 10, 13, 16, 19, 22, 25, 28, 31, 34, 37, 40, 43, 46, 49, 52, 55, 58, 61, 64, 67, 70, 73, 76, 79, 82, 85, 88, 91, 94, 97, 100, 103, 106, 109, 112, 115, 118], "structure_before_relaxing_A": {"symbols": ["O", "O", "O", "O", "O", "O", "O", "O", "O", "O", "O", "O", "O", "O", "O", "O", "O", "O", "O", "O", "O", "O", "O", "O", "O", "O", "O", "O", "O", "O", "O", "O", "O", "O", "O", "O", "In", "In", "In", "Al", "Al", "Al", "Ga", "Ga", "Ga", "Ga", "Ga", "Ga", "Ga", "Ga", "Ga", "Ga", "Ga", "Ga", "Ga", "Ga", "Ga", "Ga", "Ga", "Ga", "O", "O", "O", "O", "O", "O", "O", "O", "O", "O", "O", "O", "O", "O", "O", "O", "O", "O", "O", "O", "O", "O", "O", "O", "O", "O", "O", "O", "O", "O", "O", "O", "O", "O", "O", "O", "In", "In", "In", "Al", "Al", "Al", "In", "In", "In", "Al", "Al", "Al", "Al", "Al", "Al", "Ga", "Ga", "Ga", "Al", "Al", "Al", "Ga", "Ga", "Ga"], "cell": [[14.736743, 0.0, 0.0], [0.0, 3.039, 0.0], [5.854849, 0.0, 28.553802]], "positions": [[3.142966, 0.0, 1.082797], [6.581917, 0.0, 5.841015], [10.020868, 0.0, 10.599233], [10.761556, 1.5195, 0.967357], [14.200507, 1.5195, 5.725575], [2.902715, 1.5195, 10.483793], [13.022119, 0.0, 0.982938], [1.724327, 0.0, 5.741156], [5.163278, 0.0, 10.499374], [5.770887, 1.5195, 1.218774], [9.209838, 1.5195, 5.976992], [12.648789, 1.5195, 10.73521], [8.31709, 0.0, 1.245027], [11.756041, 0.0, 6.003245], [15.194992, 0.0, 10.761463], [0.751216, 1.5195, 1.294077], [4.190167, 1.5195, 6.052295], [7.629118, 1.5195, 10.810513], [10.131412, 0.0, 3.400973], [13.570363, 0.0, 8.159191], [17.009314, 0.0, 12.917409], [2.50077, 1.5195, 3.550565], [5.939721, 1.5195, 8.308783], [9.378672, 1.5195, 13.067001], [4.975106, 0.0, 3.77176], [8.414057, 0.0, 8.529978], [11.853008, 0.0, 13.288196], [12.589579, 1.5195, 3.683745], [16.02853, 1.5195, 8.441963], [4.730738, 1.5195, 13.200181], [14.933724, 0.0, 3.734277], [3.635932, 0.0, 8.492495], [7.074883, 0.0, 13.250713], [7.403017, 1.5195, 3.688176], [10.841968, 1.5195, 8.446394], [14.280919, 1.5195, 13.204612], [5.056869, 0.0, 0.00844], [8.49582, 0.0, 4.766658], [11.934771, 0.0, 9.524876], [18.260019, 1.5195, 28.541316], [1.107378, 1.5195, 4.745732], [4.546329, 1.5195, 9.50395], [13.216237, 0.0, 4.727963], [16.655188, 0.0, 9.486181], [5.357396, 0.0, 14.244399], [5.628501, 1.5195, 4.768727], [9.067452, 1.5195, 9.526945], [12.506403, 1.5195, 14.285163], [14.64054, 0.0, 1.871549], [3.342748, 0.0, 6.629767], [6.781699, 0.0, 11.387985], [7.462175, 1.5195, 1.839308], [10.901126, 1.5195, 6.597526], [14.340077, 1.5195, 11.355744], [3.332753, 0.0, 2.942652], [6.771704, 0.0, 7.70087], [10.210655, 0.0, 12.459088], [10.978513, 1.5195, 2.815558], [14.417464, 1.5195, 7.573776], [3.119672, 1.5195, 12.331994], [13.398608, 0.0, 15.423745], [16.823521, 0.0, 20.183461], [5.511691, 0.0, 24.943177], [6.498324, 1.5195, 15.258669], [9.923237, 1.5195, 20.018385], [13.34815, 1.5195, 24.778101], [8.813626, 0.0, 15.165846], [12.238539, 0.0, 19.925562], [15.663452, 0.0, 24.685278], [15.945757, 1.5195, 15.545154], [4.633927, 1.5195, 20.30487], [8.05884, 1.5195, 25.064586], [3.729939, 0.0, 15.620559], [7.154852, 0.0, 20.380275], [10.579765, 0.0, 25.139991], [11.0907, 1.5195, 15.568487], [14.515613, 1.5195, 20.328203], [17.940526, 1.5195, 25.087919], [5.591937, 0.0, 17.688465], [9.01685, 0.0, 22.448181], [12.441763, 0.0, 27.207897], [12.967919, 1.5195, 17.740537], [16.392832, 1.5195, 22.500253], [19.817745, 1.5195, 27.259969], [15.244994, 0.0, 18.143178], [18.669907, 0.0, 22.902894], [7.358077, 0.0, 27.66261], [8.112862, 1.5195, 17.76387], [11.537775, 1.5195, 22.523586], [14.962688, 1.5195, 27.283302], [10.660011, 0.0, 17.885279], [14.084924, 0.0, 22.644995], [17.509837, 0.0, 27.404711], [17.560296, 1.5195, 18.050355], [6.248466, 1.5195, 22.810071], [9.673379, 1.5195, 27.569787], [15.265426, 0.0, 14.317122], [3.953596, 0.0, 19.076838], [7.378509, 0.0, 23.836554], [8.174782, 1.5195, 14.207867], [11.599695, 1.5195, 18.967583], [15.024608, 1.5195, 23.727299], [8.793193, 0.0, 18.991902], [12.218106, 0.0, 23.751618], [15.643019, 0.0, 28.511334], [15.883837, 1.5195, 19.101157], [19.30875, 1.5195, 23.860873], [2.142071, 1.5195, 0.066787], [10.349589, 0.0, 16.085218], [13.774502, 0.0, 20.844934], [17.199415, 0.0, 25.60465], [17.610738, 1.5195, 16.21113], [6.298908, 1.5195, 20.970846], [9.723821, 1.5195, 25.730562], [13.709031, 0.0, 17.223807], [17.133944, 0.0, 21.983523], [5.822114, 0.0, 26.743239], [6.447882, 1.5195, 17.097895], [9.872795, 1.5195, 21.857611], [13.297708, 1.5195, 26.617327]]}, "structure_after_relaxing_A": {"symbols": ["O", "O", "O", "O", "O", "O", "O", "O", "O", "O", "O", "O", "O", "O", "O", "O", "O", "O", "O", "O", "O", "O", "O", "O", "O", "O", "O", "O", "O", "O", "O", "O", "O", "O", "O", "O", "In", "In", "In", "Al", "Al", "Al", "Ga", "Ga", "Ga", "Ga", "Ga", "Ga", "Ga", "Ga", "Ga", "Ga", "Ga", "Ga", "Ga", "Ga", "Ga", "Ga", "Ga", "Ga", "O", "O", "O", "O", "O", "O", "O", "O", "O", "O", "O", "O", "O", "O", "O", "O", "O", "O", "O", "O", "O", "O", "O", "O", "O", "O", "O", "O", "O", "O", "O", "O", "O", "O", "O", "O", "In", "In", "In", "Al", "Al", "Al", "In", "In", "In", "Al", "Al", "Al", "Al", "Al", "Al", "Ga", "Ga", "Ga", "Al", "Al", "Al", "Ga", "Ga", "Ga"], "cell": [[14.736743, 0.0, 0.0], [0.0, 3.039, 0.0], [5.854849, 0.0, 28.553802]], "positions": [[3.061106, -0.0, 1.071628], [6.581917, 0.0, 5.841015], [10.029018, 0.0, 10.599953], [10.935028, 1.5195, 0.987386], [14.200507, 1.5195, 5.725575], [2.902887, 1.5195, 10.487978], [13.143193, -0.0, 0.888237], [1.724327, 0.0, 5.741156], [5.170706, 0.0, 10.507151], [5.640807, 1.5195, 1.242314], [9.209838, 1.5195, 5.976992], [12.650408, 1.5195, 10.742016], [8.147484, 0.0, 1.305264], [11.756041, 0.0, 6.003245], [15.193637, 0.0, 10.767837], [0.816755, 1.5195, 1.284773], [4.190167, 1.5195, 6.052295], [7.627431, 1.5195, 10.805088], [10.113509, -0.0, 3.358171], [13.570363, 0.0, 8.159191], [17.000384, 0.0, 12.930568], [2.505683, 1.5195, 3.559679], [5.939721, 1.5195, 8.308783], [9.386213, 1.5195, 13.04087], [4.971636, -0.0, 3.762393], [8.414057, 0.0, 8.529978], [11.864945, 0.0, 13.335385], [12.601392, 1.5195, 3.700405], [16.02853, 1.5195, 8.441963], [4.713341, 1.5195, 13.214972], [14.938177, -0.0, 3.726685], [3.635932, 0.0, 8.492495], [7.080159, 0.0, 13.266602], [7.374243, 1.5195, 3.730868], [10.841968, 1.5195, 8.446394], [14.279, 1.5195, 13.22174], [4.963221, 0.0, 0.01885], [8.49582, 0.0, 4.766658], [11.934188, 0.0, 9.531591], [18.404998, 1.5195, 28.446982], [1.107378, 1.5195, 4.745732], [4.554513, 1.5195, 9.515318], [13.230785, 0.0, 4.738505], [16.655188, 0.0, 9.486181], [5.358892, -0.0, 14.238517], [5.615984, 1.5195, 4.781778], [9.067452, 1.5195, 9.526945], [12.511776, 1.5195, 14.349318], [14.707501, -0.0, 1.852386], [3.342748, 0.0, 6.629767], [6.79517, 0.0, 11.404226], [7.310351, 1.5195, 1.902634], [10.901126, 1.5195, 6.597526], [14.339181, 1.5195, 11.372199], [3.323332, -0.0, 2.924445], [6.771704, 0.0, 7.70087], [10.23527, 0.0, 12.46849], [11.006941, 1.5195, 2.837856], [14.417464, 1.5195, 7.573776], [3.106416, 1.5195, 12.338624], [13.484171, 0.0, 15.432498], [16.823521, 0.0, 20.183461], [5.504328, -0.0, 24.939782], [6.340198, 1.5195, 15.24055], [9.923237, 1.5195, 20.018385], [13.351983, 1.5195, 24.772653], [8.71189, 0.0, 15.238575], [12.238539, 0.0, 19.925562], [15.656132, -0.0, 24.677725], [16.069206, 1.5195, 15.515489], [4.633927, 1.5195, 20.30487], [8.055509, 1.5195, 25.055898], [3.891087, -0.0, 15.56009], [7.154852, 0.0, 20.380275], [10.579547, -0.0, 25.127676], [11.026116, 1.5195, 15.580827], [14.515613, 1.5195, 20.328203], [17.936887, 1.5195, 25.08705], [5.608786, 0.0, 17.730648], [9.01685, 0.0, 22.448181], [12.455976, -0.0, 27.188177], [12.96674, 1.5195, 17.732226], [16.392832, 1.5195, 22.500253], [19.809054, 1.5195, 27.268522], [15.251431, 0.0, 18.151729], [18.669907, 0.0, 22.902894], [7.350081, -0.0, 27.621596], [8.09703, 1.5195, 17.749157], [11.537775, 1.5195, 22.523586], [14.986445, 1.5195, 27.281024], [10.652851, 0.0, 17.894277], [14.084924, 0.0, 22.644995], [17.504109, -0.0, 27.389934], [17.591359, 1.5195, 18.006884], [6.248466, 1.5195, 22.810071], [9.677713, 1.5195, 27.545993], [15.361242, -0.0, 14.296015], [3.953596, 0.0, 19.076838], [7.378154, -0.0, 23.828248], [8.039987, 1.5195, 14.296752], [11.599695, 1.5195, 18.967583], [15.017351, 1.5195, 23.71688], [8.777707, -0.0, 18.985228], [12.218106, 0.0, 23.751618], [15.647262, 0.0, 28.529036], [15.894405, 1.5195, 19.092184], [19.30875, 1.5195, 23.860873], [2.139682, 1.5195, 0.010995], [10.285095, 0.0, 16.107045], [13.774502, 0.0, 20.844934], [17.18674, -0.0, 25.590166], [17.751559, 1.5195, 16.149583], [6.298908, 1.5195, 20.970846], [9.724327, 1.5195, 25.708799], [13.723591, 0.0, 17.239094], [17.133944, 0.0, 21.983523], [5.805748, -0.0, 26.730594], [6.418065, 1.5195, 17.081086], [9.872795, 1.5195, 21.857611], [13.322107, 1.5195, 26.611361]]}}, "run_times": ["r²SCAN relaxation of a strained layer in the DFT code, 2 runs (20 atoms): 22 to 108 s each on 16 vCPUs (AMD EPYC, Intel Xeon).", "r²SCAN bands and permittivity of a strained layer in the DFT code, 2 runs (20 atoms): 38 to 97 s each on 16 vCPUs (AMD EPYC, Intel Xeon).", "r²SCAN, HSE06, dielectric-dependent hybrid and spin–orbit levels of a strained layer in the DFT code, 2 runs (20 atoms): 33 to 80 s each on 16 vCPUs (AMD EPYC, Intel Xeon).", "r²SCAN relaxation of the superlattice (120 atoms): 79 s on 16 vCPUs (AMD EPYC)."]}